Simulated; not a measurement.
{"formula": "YSc2InO", "space_group": "P4/mmm", "property": "Bader charges", "method": {"name": "r²SCAN, with Bader's analysis of the density", "program": "our DFT code", "known_error": "In our tests on over 100 crystals, our DFT code's and VASP's mean charges of an element differed by 0.01 e in the median, and by about 0.3 e at most, in perchlorates, where our DFT code's match a calculation with all the electrons."}, "notes": ["A Bader charge is not an oxidation state: in a salt it's usually smaller, and in an alloy it also counts how the atoms share the space.", "Our own script averages the atoms' charges, and gives any maximum of the density on a bond between two like atoms of a non-metal or metalloid to those atoms.", "Electrons between the atoms, as in an electride, count as an atom's unless the density has a maximum there."], "values": {"mean_charges_e": {"Y": 1.39, "Sc": 1.3, "In": -2.37, "O": -1.62}, "mean_basin_volumes_Å3": {"Y": 16.5, "Sc": 13.3, "In": 39.0, "O": 12.6}}, "structure": {"cell": {"a": 4.484, "c": 4.714}, "sites": [["Y", "1a", 0, 0, 0], ["Sc", "2e", 0, 0.5, 0.5], ["In", "1c", 0.5, 0.5, 0], ["O", "1b", 0, 0, 0.5]], "relaxed_in": "r²SCAN", "starting_structure": "a calculated one from the Alexandria database"}, "ground_state": {"method": "r²SCAN", "program": "our DFT code", "energy_above_hull_meV_per_atom": 35, "magnetic_order": "none"}, "run_times": {"this_property": ["Our DFT code, r²SCAN single point with Bader charges (5 atoms, 896 k-points): 13 s on 4 vCPUs (AMD EPYC)."]}}